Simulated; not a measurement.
{"formula": "Mg2Pd3Zn2", "space_group": "Cmmm", "property": "orbital make-up of the electronic states", "method": {"name": "r²SCAN, with Löwdin's projections of the states", "program": "our DFT code", "known_error": "In our tests on 61 crystals, our DFT code and VASP agreed within 0.05 eV on a centre and 1 point on a share nine times in ten, but another choice of orbitals often changes a share by 10 to 60% of itself, and typically moves a centre by 0.1 eV, or by 0.3 for an early metal's d and 0.7 for a metal's p."}, "notes": ["Our DFT code projects the states on free atoms' orbitals, made orthogonal by Löwdin's method, and our own script averages over energy, so counts and shares are approximate.", "A shell's centre is the mean energy of the middle 80% of its filled states, over all its element's atoms, and its marks are the means around their 10% and 90% points. Its count includes its share of the bonds, so a formally empty shell has one too.", "In our tests against measurement (in arXiv:1505.05245 and arXiv:2007.11150), r²SCAN put the d states of Zn and Cd 1.6 to 3.2 eV too high.", "Energies are from the Fermi level, and states are counted down to −12 eV, or −17 for Zn 3d. A shell may have gaps between its marks, so its centre is a mean and needn't be a level. Weight in a distant band can pull a mark far out, and the centre too.", "Densities of states are of both spins, and are converged to about 5%, except beside narrow peaks and in dips. Those at the Fermi level are averaged over about 0.1 eV, so beside a steep edge they take in its tail."], "caution": "Some of these results are doubtful; see the notes after them.", "values": {"filled_shells": {"Pd 4d": {"electrons_per_atom": 9.6, "centre_eV": -3.31, "lower_mark_eV": -4.8, "upper_mark_eV": -2.1}, "Zn 3d": {"electrons_per_atom": 10.0, "centre_eV": -7.44, "lower_mark_eV": -7.8, "upper_mark_eV": -6.9}}, "states_at_the_fermi_level_per_eV_per_atom": 0.28, "mean_states_per_eV_per_atom_in_ranges_from_the_fermi_level": {"−1.5 to 0 eV": 0.28, "−0.3 to 0 eV": 0.27, "0 to 0.3 eV": 0.3, "0 to 1.5 eV": 0.31}, "shares_at_the_fermi_level_percent": {"Pd 4d": 20, "Zn 3d": 1, "the rest": 79}, "states_at_the_fermi_level_per_eV_per_atom_of_its_element": {"Pd 4d": 0.13, "Zn 3d": 0.006}}, "structure": {"cell": {"a": 2.944, "b": 24.69, "c": 2.984}, "sites": [["Mg", "4i", 0, 0.071, 0], ["Pd", "2c", 0.5, 0, 0.5], ["Pd", "4j", 0, 0.357, 0.5], ["Zn", "4i", 0, 0.2065, 0]], "relaxed_in": "r²SCAN", "starting_structure": "a calculated one from the Alexandria database"}, "ground_state": {"method": "r²SCAN", "program": "our DFT code", "energy_above_hull_meV_per_atom": 82, "magnetic_order": "none"}, "notes_on_the_results": {"notes": ["Within 1.5 eV of the Fermi level the density of states, per eV and atom and averaged over about 0.1 eV, is highest (0.36) at +0.50 eV. Within 1.5 eV of the Fermi level it is lowest (0.24) at −0.80 eV.", "The rest of the states lies in shells that aren't named, such as most elements' outer s, or in no orbital, as between the atoms. At the Fermi level it is so large that the named shells are a poor description. Most metals' empty p shells aren't projected on, so their neighbours' counts and shares take in part of that weight."]}, "run_times": {"this_property": ["Our DFT code, r²SCAN single point with density of states (7 atoms, 12×12×12 k-mesh, 22×22×22 k-mesh for the density of states): 42 s on 16 vCPUs (AMD EPYC)."]}}